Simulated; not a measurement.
{"formula": "BiCdO2Cl", "space_group": "P2_1/m", "property": "infrared spectrum", "method": {"name": "r²SCAN+rVV10, from the harmonic vibrations at Γ and the Born charges, with the response to a field in r²SCAN", "program": "dft", "known_error": "In our tests of r²SCAN on 200 measured infrared and Raman lines of 41 crystals, half of the frequencies were within 1.6% and nine in ten within 7%, soft ones worst, but no intensity was compared with a measurement."}, "notes": ["By symmetry, the optical modes are 10Ag + 5Bg, seen in Raman spectra alone; and 4Au + 8Bu, seen in infrared spectra alone.", "Only a few kinds of bond are examined in naming a mode's motion, so it may also stretch others.", "The lines are at their harmonic, transverse frequencies. Stability away from Γ wasn't calculated. Intensities are areas, averaged over directions and for a mole of the formula as it's written. A relative one has the largest as 100, and is null where symmetry forbids the line. Brackets give the direction of the field that is absorbed. Only the main shares of the kinetic energy are given.", "The values leave out spin–orbit coupling.", "The remaining notes are on the crystal's structure and ground state.", "Without spin–orbit coupling, a wide gap in r²SCAN+rVV10 of an oxide of Bi is typically within about 10% of the measured edge of absorption."], "structure": {"cell": {"a": 6.035, "b": 4.132, "c": 7.586, "beta": 101.66}, "sites": [["Bi", "2e", 0.193, 0.25, 0.406], ["Cd", "2e", 0.1616, 0.25, 0.9083], ["O", "2e", 0.956, 0.25, 0.5921], ["O", "2e", 0.9876, 0.25, 0.1467], ["Cl", "2e", 0.5448, 0.25, 0.8171]], "relaxed_in": "r²SCAN+rVV10", "starting_structure": "a measured one from the Crystallography Open Database"}, "values": {"infrared_active_lines": 12, "strongest_line_cm-1": 310, "its_intensity_km_per_mol": 1292, "total_intensity_km_per_mol": 3037, "highest_polar_longitudinal_frequency_cm-1": 580, "lines": [{"frequency_cm-1": 72, "symmetry": "Ag", "relative_intensity": null, "raman_active": true, "kinetic_energy": "Cd 50%, Bi 41%"}, {"frequency_cm-1": 73, "symmetry": "Au (∥ b)", "relative_intensity": 5, "raman_active": false, "kinetic_energy": "Cl 89%"}, {"frequency_cm-1": 76, "symmetry": "Bu (⊥ b)", "relative_intensity": 0, "raman_active": false, "kinetic_energy": "Cd 44%, Bi 37%"}, {"frequency_cm-1": 78, "symmetry": "Bg", "relative_intensity": null, "raman_active": true, "kinetic_energy": "Bi 73%, Cd 17%"}, {"frequency_cm-1": 88, "symmetry": "Au (∥ b)", "relative_intensity": 1, "raman_active": false, "kinetic_energy": "Cd 55%, Bi 40%"}, {"frequency_cm-1": 91, "symmetry": "Bu (⊥ b)", "relative_intensity": 9, "raman_active": false, "kinetic_energy": "Cl 80%, Cd 16%"}, {"frequency_cm-1": 100, "symmetry": "Ag", "relative_intensity": null, "raman_active": true, "kinetic_energy": "Bi 51%, Cd 46%"}, {"frequency_cm-1": 106, "symmetry": "Bg", "relative_intensity": null, "raman_active": true, "kinetic_energy": "Cl 66%, Bi 20%"}, {"frequency_cm-1": 113, "symmetry": "Bg", "relative_intensity": null, "raman_active": true, "kinetic_energy": "Cd 65%, Cl 26%"}, {"frequency_cm-1": 127, "symmetry": "Ag", "relative_intensity": null, "raman_active": true, "kinetic_energy": "Cl 78%"}, {"frequency_cm-1": 144, "symmetry": "Bu (⊥ b)", "relative_intensity": 2, "raman_active": false, "kinetic_energy": "Cd 55%, Bi 31%"}, {"frequency_cm-1": 156, "symmetry": "Ag", "relative_intensity": null, "raman_active": true, "kinetic_energy": "Cd 50%, Bi 25%, Cl 24%"}, {"frequency_cm-1": 162, "symmetry": "Ag", "relative_intensity": null, "raman_active": true, "kinetic_energy": "Bi 63%, Cd 24%"}, {"frequency_cm-1": 216, "symmetry": "Ag", "relative_intensity": null, "raman_active": true, "kinetic_energy": "Cl 77%"}, {"frequency_cm-1": 216, "symmetry": "Bu (⊥ b)", "relative_intensity": 15, "raman_active": false, "kinetic_energy": "Cl 77%, Cd 19%"}, {"frequency_cm-1": 258, "symmetry": "Bu (⊥ b)", "relative_intensity": 16, "raman_active": false, "kinetic_energy": "O 89%"}, {"frequency_cm-1": 265, "symmetry": "Ag", "relative_intensity": null, "raman_active": true, "kinetic_energy": "O 99%"}, {"frequency_cm-1": 310, "symmetry": "Au (∥ b)", "relative_intensity": 100, "raman_active": false, "kinetic_energy": "O 92%", "motion": "stretches Bi–O"}, {"frequency_cm-1": 325, "symmetry": "Ag", "relative_intensity": null, "raman_active": true, "kinetic_energy": "O 83%"}, {"frequency_cm-1": 376, "symmetry": "Bu (⊥ b)", "relative_intensity": 8, "raman_active": false, "kinetic_energy": "O 92%"}, {"frequency_cm-1": 425, "symmetry": "Au (∥ b)", "relative_intensity": 0, "raman_active": false, "kinetic_energy": "O 96%"}, {"frequency_cm-1": 430, "symmetry": "Bg", "relative_intensity": null, "raman_active": true, "kinetic_energy": "O 95%"}, {"frequency_cm-1": 438, "symmetry": "Bu (⊥ b)", "relative_intensity": 53, "raman_active": false, "kinetic_energy": "O 94%", "motion": "stretches Bi–O"}, {"frequency_cm-1": 487, "symmetry": "Ag", "relative_intensity": null, "raman_active": true, "kinetic_energy": "O 100%", "motion": "stretches Bi–O"}, {"frequency_cm-1": 531, "symmetry": "Bu (⊥ b)", "relative_intensity": 25, "raman_active": false, "kinetic_energy": "O 95%", "motion": "stretches Bi–O"}, {"frequency_cm-1": 540, "symmetry": "Bg", "relative_intensity": null, "raman_active": true, "kinetic_energy": "O 100%", "motion": "stretches Bi–O"}, {"frequency_cm-1": 571, "symmetry": "Ag", "relative_intensity": null, "raman_active": true, "kinetic_energy": "O 96%", "motion": "stretches Bi–O"}]}, "ground_state": {"method": "r²SCAN+rVV10", "program": "dft", "energy_above_hull_meV_per_atom": 0, "magnetic_order": "none"}, "notes_on_the_results": {"notes": ["The Born charges, as means over directions and each element's atoms, are 3.86 for Bi, 2.50 for Cd, −2.41 for O and −1.53 for Cl. A line's dipole needn't follow from the mean Born charges, since their principal values run from 2.75 to 4.77 for Bi, from −3.87 to −1.14 for O and from −1.91 to −1.21 for Cl."]}, "run_times": {"this_property": ["r²SCAN+rVV10 finite-difference Γ-point phonons with their ground state (10 atoms, 48 k-points): 68 s on 16 vCPUs (Intel Xeon).", "r²SCAN DFPT permittivity and Born charges with their ground state (10 atoms, 48 k-points, further k-points of its own for the field's response): 30 s on 16 vCPUs (Intel Xeon).", "Together these used 26 vCPU-minutes."]}}